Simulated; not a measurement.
{"formula": "TiNi", "space_group": "Cmcm", "property": "dilute substitutional solute", "of": {"solute": "V"}, "method": {"name": "r²SCAN supercell, relaxed in a fixed cell and corrected for its strain", "program": "dft", "known_error": "In pure non-magnetic metals, plain r²SCAN missed 22 measured heats of solution by 0.13 eV on average and up to 0.5, 32 changes of volume by 0.6 Å³ and up to 3.8, with transition metals' the worst, and 18 bindings with a vacancy by 0.07 eV and up to 0.2, and all three heats at saturation were 0.3 to 0.7 eV too high; no compound was checked."}, "notes": ["One atom of V took the place of one of Ti or Ni in a supercell of 48 atoms that repeats every 9.3 Å, and the atoms were relaxed in the fixed cell. Each of two unlike sites was calculated."], "structure": {"cell": {"a": 2.903, "b": 9.371, "c": 3.976}, "sites": [["Ti", "4c", 0, 0.1422, 0.25], ["Ni", "4c", 0, 0.4147, 0.25]], "relaxed_in": "r²SCAN", "starting_structure": "a measured one from the Crystallography Open Database"}, "values": {"replaces": "Ti", "heat_of_solution_from_its_element_eV": 0.47, "chemical_potential_of_the_replaced_atom_for_that_heat_from_its_element_eV": -0.27, "heat_of_solution_at_saturation_eV": 0.52, "change_of_volume_Å3_per_solute_atom": -2.3, "solute_moment_μB": 1.2}, "ground_state": {"method": "r²SCAN", "program": "dft", "energy_above_hull_meV_per_atom": 0, "magnetic_order": "none"}, "notes_on_the_results": {"notes": ["Its heat of solution on Ti is 0.47 eV, counted from bcc V (space group Im-3m). That is for the growth of the host that favours the solute most, with a chemical potential, counted from the element at 0 K, of −0.27 eV for Ti, in equilibrium with solid TiNi₃ from the Materials Project. The heat would be 1.07 eV on Ni, in the growth that favours each. So those differences needn't be site preferences. The V prefers the site of Ti to that of Ni by 0.83 eV where the host is grown poorest in Ti, and the site of Ti to that of Ni by 0.37 eV where it is poorest in Ni. At saturation the heat on Ti is 0.52 eV, with chemical potentials, counted from the elements at 0 K, of −0.05 eV for V and −0.27 eV for Ti, in equilibrium with solid TiNi₃ from the Materials Project and solid V₃Ni from the Materials Project. The higher the heat at saturation, the less dissolves.", "With the V on Ti, relaxing moves the nearest atoms: 7 Ni by 0.02 Å inwards on average; 2 Ti by 0.07 Å inwards. The V ends 0.06 Å off the site, and as nearest neighbours has 7 Ni at 2.48 to 2.59 Å and 2 Ti at 2.83 Å. By the cell's stress and the host's bulk modulus, each atom of V would shrink the crystal by 2.3 Å³, or 17% of a mean atom's volume. The V has a moment of 1.16 μB. A real solute's may fluctuate or be screened, which this calculation can't show, and its size and heat depend on it. The cell has a net moment of 1.21 μB, along the solute's.", "On Ni the V would change the volume by +5.2 Å³, has a moment of 1.81 μB, and has 7 Ti at 2.57 to 2.69 Å and 4 Ni at 2.62 to 2.90 Å.", "No site between the atoms was calculated. Each cell was relaxed again after the V had been pushed 0.3 Å off its place, so that no symmetry could hold it. That gained no more than 0.02 eV. A lower form may still have been missed. Zero-point motion and the entropy of vibrations are left out.", "The remaining notes are on the crystal's structure and ground state.", "The crystal's relaxation began in space group P2_1/m with 4 atoms in the primitive cell, and ended within 0.03 Å of the higher symmetry of space group Cmcm."]}, "run_times": {"this_property": ["Choice of a supercell: 3 s on 16 vCPUs (AMD EPYC).", "r²SCAN single point, 3 runs (4 atoms, 2,592 k-points): 35 to 42 s each on 4 vCPUs (AMD EPYC), summing to 1.9 min.", "r²SCAN single point, 4 runs (48 atoms, spin-polarised): from 79 s (3×3×3 k-mesh) to 9.6 min (216 k-points) on 16 vCPUs, summing to 21 min.", "r²SCAN relaxation in a fixed cell, 8 runs (48 atoms, 3×3×3 k-mesh): from 63 s (4 steps) to 3.5 min (spin-polarised, 5 steps) on 16 vCPUs, summing to 17 min.", "Together these used 10 vCPU-hours.", "Its runs, timed or not, include those on the perfect crystal, but not any shared ones behind its elements' energies and its competing phases."]}}